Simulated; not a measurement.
{"title": "Al(CH₃)₃(g) + H* → Al(CH₃)₂* + CH₄(g), at a surface C atom on H-covered 4H-SiC(000-1)", "sort": "exchange with a surface group", "process": "epitaxy on 4H-SiC from the vapour, or its doping, pretreatment or contamination", "equation": "Al(CH₃)₃(g) + H* → Al(CH₃)₂* + CH₄(g)", "surface": "H-covered 4H-SiC(000-1): the face that ends in C. Each dangling bond bears H. The site is a surface C atom. In the equation, * marks a group on the surface.", "molecules": ["trimethylaluminium"], "series": [{"series": "exchange with a surface group, as the crystal changes (reaction: Al(CH₃)₃(g) + H* → Al(CH₃)₂* + CH₄(g); face: (000-1); cover of the other sites: H)", "what_changes": "the crystal", "here": "4H-SiC, at a surface C atom"}, {"series": "exchange with a surface group, as the reaction changes (crystal: 4H-SiC; face: (000-1); cover of the other sites: H; at a surface C atom)", "what_changes": "the reaction", "here": "Al(CH₃)₃(g) + H* → Al(CH₃)₂* + CH₄(g)"}, {"series": "exchange with a surface group, as the face changes (reaction: Al(CH₃)₃(g) + H* → Al(CH₃)₂* + CH₄(g); crystal: 4H-SiC; cover of the other sites: H)", "what_changes": "the face", "here": "(000-1), at a surface C atom"}], "method": {"slab": "The slab has 8 atomic layers, and was built at the bulk's r²SCAN+rVV10 lattice constants. Its lowest two layers are held, as is the underside's ending of H. The top's reconstruction and cover were chosen, and weren't tested against others. For this record DFT relaxed all but the 36 held atoms of the slab's 120 (Si₄₈C₄₈H₂₄), in a periodic cell of 10.65 by 10.65 Å at 120° (0.98 nm²) that is 27.5 Å high. Any DFT that went into making the slab beforehand, as for its lattice constants, was done in our DFT code, another plane-wave PAW code.", "dft": "Plane-wave PAW DFT in VASP 6.6.1, with a cutoff of 500 eV, a 2×2 mesh of k-points shifted from Γ by 0.5 and 0.5 of a step, Gaussian smearing of 0.02 eV and a dipole correction. Each gas is one molecule in a box, at the same cutoff. The PAW datasets are VASP's Al, C_GW_new, H_GW and Si, whose projectors are applied in real space on slabs. Structures were converged on r²SCAN+rVV10's own forces, to 0.03 eV/Å unless a doubt says otherwise, by our optimiser, in which a learned potential only chooses the next point. Each energy is then a single point from a fresh start, with its total moment held at a whole number. Where a closed shell on a slab had orbitals that polarise easily, or a narrow gap, a start with opposed moments was tried too, and a triplet if that won, if the gap was narrow or, in r²SCAN+rVV10, if one atom had filled and empty levels close together. A molecule with a small gap was tried at other total moments. Other methods began from r²SCAN+rVV10's moments, and on a slab kept an open shell's total. The lowest state is given, and that search can miss a lower one. The values in HSE06-D3(BJ), rev-vdW-DF2 and RPBE are such single points on r²SCAN+rVV10's structures, and not those methods' own minima or saddles. RPBE has no dispersion term, so can put a state that dispersion binds, as it does a large adsorbed molecule, far too high. Short launches in RPBE start each run, seed its spins, and print the charges of r²SCAN+rVV10's orbitals, which they then hold still. Their energies and forces, of which VASP can warn, aren't used.", "search": "Paths were searched with the potential PET-MAD (PET-MAD-S 1.6, learned from r²SCAN without spin), with D3(BJ) added. From 1 choice of reacting atoms it relaxed 101 poses with the bonds half made, tried to climb from 7 of them to saddles, and drove the bonds from 10 other starts, and found 17 paths, repeats included. One of the lowest paths was then tried in DFT. Each saddle has a negative curvature in DFT, and was followed down on both sides. A lower path, or another reaction altogether, may exist. Any barrier between the gas and the path's start wasn't searched for in DFT.", "clusters": "A value “on a cluster” is the slab's in HSE06-D3(BJ), plus the named method's less HSE06-D3(BJ)'s on C4H19AlSi3, which is cut from each structure around the reacting atoms, with H on its 9 cut bonds. A gas is its own cluster. Those runs are PySCF's, all-electron and scalar-relativistic (X2C), with density fitting and no counterpoise correction. The functionals are in x2c-TZVPPall with added diffuse functions, and the VV10 and rVV10 terms are evaluated on densities that were converged without them. CCSD(T) is on restricted Hartree–Fock orbitals in x2c-TZVPPall, with a frozen core, and without the empty natural orbitals that MP2 and HSE06 hardly fill. MP2 adds those orbitals and the step to x2c-QZVPPall with diffuse functions, without extrapolating. Whatever the cluster leaves out, such as most of a molecule's binding by dispersion, stays the hybrid's. As a test of the cut, the change from r²SCAN+rVV10 to HSE06-D3(BJ) in the barrier differs by 0.07 eV between cluster and slab, or 5% of that value. In six other cases, ωB97M-V's values on a cluster lay a mean 0.07 eV (6%) from its values on the whole slab in our DFT code, mostly binding more, and 0.19 eV (25%) for one adsorption.", "zero_point_terms": "They are harmonic, from the vibrations of 18 atoms at and around the reacting bonds, with all the others held. Each is for r²SCAN+rVV10's own states, and needn't suit a method whose value is between others. DFT's are from central differences of 0.03 Å, which soften the turning of an X–H, so that a free H₂'s or HF's reads up to about 200i cm⁻¹. "}, "known_errors": ["This sort of step hasn't been checked against measurements. Where 17 of our saddles' energies from the gas were set against experiments, mostly for small molecules on silicon and metals, r²SCAN+rVV10 was off by 0.38 eV on average (70% of their mean size), and too low in 16. On the same structures the error was 0.30 eV (55%) in rev-vdW-DF2, 0.28 eV (51%) in RPBE. These checks, and any counts of repeated searches, are from calculations in our DFT code, another code. On our DFT code's structures for 81 cases, VASP's barriers and energies differed from that code's by a mean 0.016 eV in r²SCAN+rVV10 (1.4% of their mean size), by 0.009 eV or less in HSE06-D3(BJ) and RPBE (under 1%), and by 0.031 eV in rev-vdW-DF2 (3%). In the 38 quickest of 64 cases that were repeated whole, r²SCAN+rVV10's values differed by a median 0.013 eV (1%). But three of those searches ended with another path or site, and had values up to fourfold, or 1.5 eV, apart.", "In 94 random steps of this kind, a second search with two to four times the tries found a path more than 0.1 eV lower, or one with no barrier, in 6, where barriers averaged 1.0 eV. Six slower ones hadn't ended, and neither search can find a mechanism that wasn't among its routes.", "In our DFT code, a finer k-mesh moved barriers and reaction energies by under 0.01 eV on average (under 1%), and by 0.17 eV at most.", "Energies are electronic ones, extrapolated to no smearing, with no zero-point, thermal or entropy terms and no spin–orbit coupling. They hold for this slab and coverage, and the slab's size wasn't varied for this case."], "reacting_bonds": {"site_and_mechanism": "the two bonds swap partners", "bonds_to_form": ["Al121–C6", "C122–H119"], "bonds_to_break": ["Al121–C122", "C6–H119"]}, "outcome": "One saddle was found on the path.", "values": [{"quantity": "barrier", "definition": "The energy of the saddle less that of the adsorbed complex. The path itself starts 0.04 eV above the latter, and no barrier between those two was calculated.", "eV": {"r²SCAN+rVV10": 1.32, "CCSD(T) on a cluster": 1.53, "HSE06-D3(BJ)": 1.36, "rev-vdW-DF2": 1.34, "RPBE": 1.78, "ωB97M-V on a cluster": 1.56}, "agreement": "The slab's 3 methods with dispersion span 0.04 eV, or 3% of r²SCAN+rVV10's value.", "zero_point_term_to_add_eV": {"r²SCAN+rVV10": -0.04}}, {"quantity": "saddle's energy from the gas", "definition": "The energy of the saddle less that of the reactants apart. It's negative where the saddle lies below the gas's level.", "eV": {"r²SCAN+rVV10": 0.85, "CCSD(T) on a cluster": 0.99, "HSE06-D3(BJ)": 0.77, "rev-vdW-DF2": 0.88, "RPBE": 2.02, "ωB97M-V on a cluster": 1.01}, "agreement": "The slab's 3 methods with dispersion agree on the sign, and span 0.11 eV, or 13% of r²SCAN+rVV10's value. RPBE, without dispersion, has the same sign as r²SCAN+rVV10.", "zero_point_term_to_add_eV": {"r²SCAN+rVV10": -0.01}}, {"quantity": "reverse barrier", "definition": "The energy of the saddle less that of the path's end.", "eV": {"r²SCAN+rVV10": 1.72, "CCSD(T) on a cluster": 2.01, "HSE06-D3(BJ)": 1.81, "rev-vdW-DF2": 1.73, "RPBE": 2.03, "ωB97M-V on a cluster": 1.99}, "agreement": "The slab's 3 methods with dispersion span 0.09 eV, or 5% of r²SCAN+rVV10's value.", "zero_point_term_to_add_eV": {"r²SCAN+rVV10": -0.05}}, {"quantity": "largest rise", "definition": "Each method's own largest rise from one state to a later one, between the reactants and the products, among the states that it calculated. In r²SCAN+rVV10 it's from the adsorbed complex to the saddle.", "eV": {"r²SCAN+rVV10": 1.32, "CCSD(T) on a cluster": 1.53, "HSE06-D3(BJ)": 1.36, "rev-vdW-DF2": 1.34, "RPBE": 2.02, "ωB97M-V on a cluster": 1.56}, "agreement": "The slab's 3 methods with dispersion span 0.04 eV, or 3% of r²SCAN+rVV10's value.", "zero_point_term_to_add_eV": {"r²SCAN+rVV10": -0.04}}, {"quantity": "adsorption energy", "definition": "The energy of the adsorbed complex less that of the reactants apart. It's negative where the gas binds, before it reacts. Only places near the reacting sites were searched.", "eV": {"r²SCAN+rVV10": -0.46, "CCSD(T) on a cluster": -0.54, "HSE06-D3(BJ)": -0.59, "rev-vdW-DF2": -0.46, "RPBE": 0.24, "ωB97M-V on a cluster": -0.55}, "agreement": "The slab's 3 methods with dispersion agree on the sign, and span 0.13 eV, or 28% of r²SCAN+rVV10's value. RPBE, without dispersion, has the opposite sign to r²SCAN+rVV10.", "zero_point_term_to_add_eV": {"r²SCAN+rVV10": 0.04}}, {"quantity": "reaction energy", "definition": "The energy of the products apart less that of the reactants apart. It's negative where the step releases energy. The surface after was relaxed from this path's end, and may not be in its lowest form.", "eV": {"r²SCAN+rVV10": -0.7, "CCSD(T) on a cluster": -0.84, "HSE06-D3(BJ)": -0.85, "rev-vdW-DF2": -0.68, "RPBE": -0.09, "ωB97M-V on a cluster": -0.8}, "agreement": "The slab's 3 methods with dispersion agree on the sign, and span 0.17 eV, or 24% of r²SCAN+rVV10's value. RPBE, without dispersion, has the same sign as r²SCAN+rVV10.", "zero_point_term_to_add_eV": {"r²SCAN+rVV10": 0.04}}, {"quantity": "reaction energy before anything leaves", "definition": "The energy of the path's end less that of the reactants apart.", "eV": {"r²SCAN+rVV10": -0.86, "CCSD(T) on a cluster": -1.02, "HSE06-D3(BJ)": -1.04, "rev-vdW-DF2": -0.85, "RPBE": -0.01, "ωB97M-V on a cluster": -0.98}, "agreement": "The slab's 3 methods with dispersion agree on the sign, and span 0.19 eV, or 22% of r²SCAN+rVV10's value.", "zero_point_term_to_add_eV": {"r²SCAN+rVV10": 0.05}}, {"quantity": "desorption energy of what leaves", "definition": "The energy of the products apart less that of the path's end. It includes the surface's relaxation afterwards, and no barrier to it was searched for.", "eV": {"r²SCAN+rVV10": 0.16, "CCSD(T) on a cluster": 0.18, "HSE06-D3(BJ)": 0.19, "rev-vdW-DF2": 0.16, "RPBE": -0.08, "ωB97M-V on a cluster": 0.18}, "agreement": "The slab's 3 methods with dispersion agree on the sign, and span 0.03 eV, or 19% of r²SCAN+rVV10's value. RPBE, without dispersion, has the opposite sign to r²SCAN+rVV10.", "zero_point_term_to_add_eV": {"r²SCAN+rVV10": -0.01}}], "rate_constants": {"about": "log₁₀ of rates in s⁻¹ over one saddle at one site, by harmonic transition-state theory. Each takes its method's energies, and r²SCAN+rVV10's quantum vibrations of the atoms that the zero-point terms cover, with those under 50 cm⁻¹ raised to that. The spread is that of the methods with dispersion. It isn't the whole error, since tunnelling, other paths, anharmonic motion and the other atoms' entropy are left out. None is given where a barrier is too low for the theory, or from a molecule that the method binds by under 3kT. They haven't been checked against measurements, and aren't rates of growth or etching.", "tables": [{"of": "From the gas over the saddle. It's for a free site and an ideal gas at 1 Torr, and holds while adsorbed molecules mostly desorb again. None is given where they would mostly fill the site.", "rates": [{"celsius": 1100, "log10_per_second": {"r²SCAN+rVV10": -3.7, "CCSD(T) on a cluster": -4.2, "HSE06-D3(BJ)": -3.4, "rev-vdW-DF2": -3.8, "RPBE": -7.9, "ωB97M-V on a cluster": -4.2}, "spread_in_decades": 0.8}, {"celsius": 1350, "log10_per_second": {"r²SCAN+rVV10": -3.1, "CCSD(T) on a cluster": -3.5, "HSE06-D3(BJ)": -2.8, "rev-vdW-DF2": -3.1, "RPBE": -6.7, "ωB97M-V on a cluster": -3.5}, "spread_in_decades": 0.7}, {"celsius": 1600, "log10_per_second": {"r²SCAN+rVV10": -2.6, "CCSD(T) on a cluster": -3.0, "HSE06-D3(BJ)": -2.4, "rev-vdW-DF2": -2.7, "RPBE": -5.7, "ωB97M-V on a cluster": -3.0}, "spread_in_decades": 0.6}]}, {"of": "From the adsorbed complex over the saddle. The molecule can desorb instead, so this doesn't rank gases by how readily they react.", "rates": [{"celsius": 1100, "log10_per_second": {"r²SCAN+rVV10": 6.1, "CCSD(T) on a cluster": 5.3, "HSE06-D3(BJ)": 5.9, "rev-vdW-DF2": 6.0, "RPBE": null, "ωB97M-V on a cluster": 5.2}, "spread_in_decades": 0.9}, {"celsius": 1350, "log10_per_second": {"r²SCAN+rVV10": 6.8, "CCSD(T) on a cluster": 6.1, "HSE06-D3(BJ)": 6.6, "rev-vdW-DF2": 6.7, "RPBE": null, "ωB97M-V on a cluster": 6.0}, "spread_in_decades": 0.8}, {"celsius": 1600, "log10_per_second": {"r²SCAN+rVV10": null, "CCSD(T) on a cluster": 6.7, "HSE06-D3(BJ)": 7.2, "rev-vdW-DF2": null, "RPBE": null, "ωB97M-V on a cluster": 6.6}}]}]}, "notes": ["HSE06-D3(BJ)'s exact exchange is on VASP's coarser grid (PRECFOCK = Fast). "], "states": {"about": "All of these are r²SCAN+rVV10's, unless a key names another method. An atom's number is its place in the cell, and a bonded neighbour is any atom within about 1.3 times the sum of the covalent radii, which at a saddle can be a mere contact. Energies count from the surface before the step, with any arriving gas far away. An imaginary wavenumber is from DFT's curvature along a direction that the optimiser's model gave, so its size is roughly a lower limit. Stiff vibrations are the harmonic ones above 1300 cm⁻¹, of the atoms around the reacting bonds alone. A slab's gap and edges are those of the whole thin slab at its k-points, surface states and underside included, so they aren't the material's own. Those points omit Γ, so they can overstate even the slab's gap, and serve only to compare states. Where a molecule has no bound empty level, its LUMO is a state of its box. The dipole is the whole cell's, and is positive where its positive end is on top. Bader's charges are from VASP's smooth valence density, in basins that critic2 found, and in tests lay up to 0.23 e from those of our DFT code (about 6% of Si's, and 10% of H's). ", "in_order": [{"state": "the surface before the step", "is": "a minimum", "lengths_Å": {"C6–H119": 1.1}, "stiff_vibrations_per_cm": [2989], "bonded_neighbours_Å": {"C6": "H119 1.10, Si20 1.87, Si17 1.87, Si16 1.87", "H119": "C6 1.10"}, "bader_charges_e": {"C6": -2.11, "H119": 0.03}, "gap_eV": {"r²SCAN+rVV10": 3.24, "HSE06-D3(BJ)": 3.81}, "band_edges_from_the_vacuum_eV": {"r²SCAN+rVV10": {"highest_filled": -4.18, "lowest_empty": -0.94}, "HSE06-D3(BJ)": {"highest_filled": -4.56, "lowest_empty": -0.75}}, "dipole_e_Å": 1.11}, {"state": "the arriving gas", "is": "a molecule of AlC₃H₉", "lengths_Å": {"Al121–C122": 1.95}, "bonded_neighbours_Å": {"Al121": "C130 1.95, C122 1.95, C126 1.95", "C122": "H124 1.09, H125 1.09, H123 1.10, Al121 1.95"}, "bader_charges_e": {"Al121": 2.25, "C122": -0.7}, "homo_lumo_gap_eV": {"r²SCAN+rVV10": 5.74, "HSE06-D3(BJ)": 6.4}}, {"state": "the adsorbed complex", "is": "a minimum off the path, the lowest that was found with the gas whole, which may lie at another site", "energy_eV": -0.46, "lengths_Å": {"Al121–C122": 1.96, "Al121–H110": 2.94, "Al121–H120": 2.95}, "bonded_neighbours_Å": {"H110": "C3 1.10", "H120": "C1 1.10", "Al121": "C126 1.96, C122 1.96, C130 1.96", "C122": "H124 1.09, H125 1.09, H123 1.10, Al121 1.96"}, "bader_charges_e": {"H110": 0.01, "H120": 0.0, "Al121": 2.25, "C122": -0.67, "sum over the atoms from the gas": 0.0}, "gap_eV": {"r²SCAN+rVV10": 3.23, "HSE06-D3(BJ)": 3.81}, "dipole_e_Å": 1.07}, {"state": "the path's start", "is": "a minimum", "energy_eV": -0.43, "lengths_Å": {"Al121–C6": 3.53, "C122–H119": 2.81, "Al121–C122": 1.96, "C6–H119": 1.11}}, {"state": "the saddle", "is": "a saddle", "energy_eV": 0.85, "lengths_Å": {"Al121–C6": 2.2, "C122–H119": 1.53, "Al121–C122": 2.11, "C6–H119": 1.46}, "angles_deg": {"C122–Al121–C6": 87, "H119–C6–Al121": 50, "Al121–C122–H119": 53, "C6–H119–C122": 170}, "imaginary_wavenumber_per_cm": 1353, "bonded_neighbours_Å": {"C6": "Si20 1.90, Si17 1.91, Si16 1.92, Al121 2.20", "H119": "Al121 1.70", "Al121": "H119 1.70, C126 1.97, C130 1.97, C122 2.11, C6 2.20", "C122": "H123 1.09, H125 1.09, H124 1.10, Al121 2.11"}, "bader_charges_e": {"C6": -2.53, "H119": 0.15, "Al121": 2.29, "C122": -0.56}, "gap_eV": {"r²SCAN+rVV10": 3.23, "HSE06-D3(BJ)": 3.81}, "dipole_e_Å": 0.88}, {"state": "the path's end", "is": "a minimum", "energy_eV": -0.86, "lengths_Å": {"Al121–C6": 1.95, "C122–H119": 1.09, "Al121–C122": 4.06, "C6–H119": 4.45}, "bonded_neighbours_Å": {"C6": "Si20 1.88, Si16 1.88, Si17 1.88, Al121 1.95", "H119": "C122 1.09", "Al121": "C6 1.95, C130 1.96, C126 1.96", "C122": "H124 1.09, H123 1.09, H119 1.09, H125 1.09"}, "bader_charges_e": {"C6": -2.81, "H119": -0.03, "Al121": 2.25, "C122": 0.05}, "gap_eV": {"r²SCAN+rVV10": 3.19, "HSE06-D3(BJ)": 3.79}, "dipole_e_Å": 1.01}, {"state": "the surface after the step", "is": "a minimum", "lengths_Å": {"Al121–C6": 1.95}, "bonded_neighbours_Å": {"C6": "Si20 1.88, Si16 1.88, Si17 1.88, Al121 1.95", "Al121": "C6 1.95, C130 1.96, C126 1.96"}, "bader_charges_e": {"C6": -2.81, "Al121": 2.25}, "gap_eV": {"r²SCAN+rVV10": 3.2, "HSE06-D3(BJ)": 3.79}, "band_edges_from_the_vacuum_eV": {"r²SCAN+rVV10": {"highest_filled": -4.41, "lowest_empty": -1.22}, "HSE06-D3(BJ)": {"highest_filled": -4.82, "lowest_empty": -1.03}}, "dipole_e_Å": 0.99}, {"state": "the leaving gas", "is": "a molecule of CH₄", "lengths_Å": {"C122–H119": 1.09}, "bonded_neighbours_Å": {"H119": "C122 1.09", "C122": "H123 1.09, H124 1.09, H125 1.09, H119 1.09"}, "bader_charges_e": {"H119": 0.03, "C122": 0.05}, "homo_lumo_gap_eV": {"r²SCAN+rVV10": 9.67, "HSE06-D3(BJ)": 10.15}}]}, "structures": {"about": "Positions in Å of the reacting groups and the atoms that hold them, with the vacuum along +z. The slab is periodic in its plane, so two bonded atoms may be printed a cell apart. The minima and saddles are r²SCAN+rVV10's.", "the path's start": "C6 3.55 3.08 15.64; Si16 4.44 1.53 15.04; Si17 1.77 3.07 15.05; Si20 4.44 4.62 15.04; H119 3.59 3.06 16.74; Al121 3.11 3.33 19.13; C122 4.82 2.38 19.17; H123 5.63 2.94 18.68; H124 5.14 2.23 20.21; H125 4.77 1.39 18.71; C126 3.06 5.28 19.25; H127 2.23 5.73 18.70; H128 2.92 5.56 20.30; H129 3.99 5.76 18.92; C130 1.43 2.34 19.33; H131 1.13 2.35 20.39; H132 0.60 2.80 18.78; H133 1.49 1.29 19.04", "the saddle": "C6 3.56 3.08 15.80; Si16 4.43 1.54 15.07; Si17 1.79 3.06 15.09; Si20 4.43 4.61 15.08; H119 4.27 2.71 17.02; Al121 3.00 3.41 17.91; C122 4.80 2.43 18.43; H123 5.78 2.90 18.31; H124 4.49 2.64 19.46; H125 4.90 1.35 18.35; C126 3.17 5.17 18.77; H127 2.39 5.89 18.52; H128 3.08 4.96 19.84; H129 4.14 5.66 18.63; C130 1.63 2.29 18.76; H131 1.77 2.45 19.84; H132 0.59 2.56 18.54; H133 1.73 1.21 18.59", "the path's end": "C6 3.55 3.08 15.70; Si16 4.43 1.55 15.06; Si17 1.79 3.07 15.06; Si20 4.43 4.60 15.06; H119 6.94 3.29 18.58; Al121 3.55 3.08 17.65; C122 7.21 2.52 19.31; H123 8.04 1.93 18.91; H124 7.52 3.00 20.24; H125 6.36 1.88 19.50; C126 4.10 4.61 18.77; H127 3.21 5.22 18.99; H128 4.46 4.24 19.73; H129 4.85 5.28 18.35; C130 2.95 1.58 18.77; H131 3.83 1.00 19.10; H132 2.49 1.96 19.69; H133 2.26 0.87 18.32"}, "run_times": ["relaxations with the learned potential PET-MAD and D3(BJ) (120 atoms): 32 s on 8 vCPUs (AMD EPYC).", "search for the step's paths with the learned potential PET-MAD and D3(BJ) (133 atoms): 2,605 s on 16 vCPUs (AMD EPYC).", "single points of a molecule or a capped cluster in HSE06-D3(BJ), ωB97M-V, r²SCAN+rVV10, in a triple-zeta basis, in PySCF, 7 runs (5 to 27 atoms): 15 to 342 s each on 8 vCPUs (AMD EPYC).", "CCSD(T) of a molecule or a capped cluster in a triple-zeta basis, with MP2 in a quadruple-zeta one, in PySCF, 3 runs (5 to 14 atoms): 11 to 68 s each on 8 vCPUs (AMD EPYC).", "CCSD(T) of a molecule or a capped cluster in a triple-zeta basis, with MP2 in a quadruple-zeta one, in PySCF, 4 runs (22 to 27 atoms): 326 to 1,127 s each on 16 vCPUs (AMD EPYC)."]}